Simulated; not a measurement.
{"formula": "FrNdZnSe3", "space_group": "Cmcm", "property": "band gap", "method": {"name": "HSE06, without phonons or spin–orbit coupling, but for the values that name the coupling", "program": "our DFT code", "known_error": "In our tests on six semiconductors with 4f electrons in the core, HSE06's gap was narrower than the measured one, mostly an edge of absorption, by 0.35 eV on average and by up to 0.6."}, "notes": ["Real 4f levels can lie within the gap, and absorb light below it.", "The remaining notes are on the crystal's structure and ground state.", "Nearly all the compounds of Fr from which the hull is built are copies of like elements' compounds, so a missing competing phase is likelier than usual.", "Nd is calculated as trivalent, with its 4f electrons held in the core, so their moment and levels are left out. Its PAW file is pslibrary's, regenerated with an added f projector that was set by agreement with VASP.", "The ground state's values with spin–orbit coupling are our DFT code's without it, plus the changes that VASP finds in r²SCAN, since our DFT code can't add it with our PAW files that hold 4f electrons in the core."], "caution": "The crystal's structure or ground state is in some doubt; see the notes after the results.", "structure": {"cell": {"a": 4.237, "b": 16.081, "c": 11.236}, "sites": [["Fr", "4c", 0, 0.2605, 0.25], ["Nd", "4a", 0, 0, 0], ["Zn", "4c", 0, 0.5412, 0.25], ["Se", "4c", 0, 0.9479, 0.25], ["Se", "8f", 0, 0.3802, 0.5649]], "relaxed_in": "r²SCAN+rVV10", "starting_structure": "a guess, made by putting other elements into another crystal's structure, with its cell estimated from like compounds, by learned potentials and a fit to DFT's volumes"}, "values": {"band_gap_eV": 2.86, "gap_type": "direct", "valence_top_at": "Γ", "conduction_bottom_at": "Γ", "least_direct_gap_eV": 2.86, "band_gap_with_spin_orbit_eV": 2.74, "least_direct_gap_with_spin_orbit_eV": 2.74}, "ground_state": {"method": "r²SCAN+rVV10", "program": "our DFT code", "energy_above_hull_meV_per_atom": 0, "band_gap_eV": 2.35, "band_gap_with_spin_orbit_eV": 2.23, "magnetic_order_without_4f_moments": "none"}, "notes_on_the_results": {"notes": ["The gap with spin–orbit coupling is HSE06's, less the 0.12 eV that the coupling takes from the gap in VASP's r²SCAN on this structure. That is only an estimate, and may be too wide, since VASP's band edges weren't searched for. The least direct gap with it is estimated in the same way. The coupling can't be added in our DFT code, since our PAW files with 4f electrons in the core are only scalar-relativistic.", "The remaining notes are on the crystal's structure and ground state.", "The ground state's band edges weren't searched for again with spin–orbit coupling, so its gap with that may be too wide."]}, "run_times": {"this_property": ["Our DFT code, HSE06 single point with band energies (12 atoms, 24 k-points, bands at 2 k-points): 3.0 min on 32 vCPUs (Intel Xeon)."]}}